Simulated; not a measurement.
{"formula": "BaZnO2", "space_group": "Pnma", "property": "relaxed structure and formation energy", "method": {"name": "r²SCAN", "program": "dft", "known_error": "On oxides and halides in our tests, it missed measured formation enthalpies by 0.07 eV per atom and volumes by 1% on average. Its competing phases and elements may have used any of our builds. Put on one zero, their energies agreed within 0.13 meV per atom in nine of ten, but about one magnetic run in fifty ended in another state."}, "notes": ["A learned potential took the relaxation's first steps, and DFT finished it. No distortion of lower symmetry was looked for, except any that an order of spins or orbitals brings, so the crystal may be unstable against one.", "The hull is built from a list of measured and predicted phases of these elements, in the same method. Most of those were relaxed by a learned potential and then loosely by DFT, which in a few left the potential's cell as it was.", "A label such as O1 counts that element's sites, in the structure's order.", "The formation energy is relative to bcc Ba, hcp Zn and O₂ molecules.", "The gap in r²SCAN is typically 20 to 30% too narrow, by our tests."], "structure": {"cell": {"a": 6.021, "b": 3.486, "c": 12.434}, "sites": [["Ba", "4c", 0.0722, 0.25, 0.1576], ["Zn", "4c", 0.3946, 0.25, 0.9286], ["O", "4c", 0.2012, 0.25, 0.5129], ["O", "4c", 0.2497, 0.25, 0.7954]], "relaxed_in": "r²SCAN", "before_relaxation": {"source": "a calculated one from the Alexandria database", "space_group": "Pnma", "cell": {"a": 6.122, "b": 3.542, "c": 12.613}, "sites": [["Ba", "4c", 0.0734, 0.25, 0.1585], ["Zn", "4c", 0.3931, 0.25, 0.929], ["O", "4c", 0.2016, 0.25, 0.5147], ["O", "4c", 0.2466, 0.25, 0.7958]]}}, "values": {"formation_energy_eV_per_atom": -2.221, "energy_above_hull_meV_per_atom": 42, "cohesive_energy_eV_per_atom": 4.52, "band_gap_eV": 2.89, "gap_is_direct": false, "least_direct_gap_eV": 2.97, "density_g_per_cm3": 5.97, "volume_Å3_per_atom": 16.31, "magnetic_order": "none", "dimensions_of_bonding": 3, "is_polar": false, "nearest_neighbours_Å": {"Zn–O": 1.87, "Ba–O": 2.67}, "neighbours": {"Ba": "7 O (4 at 2.67, 2 at 2.85 and 1 at 3.08 Å)", "Zn": "4 O (1 at 1.87, 1 at 1.98 and 2 at 2.11 Å) [ZnO₄, with angles of 94, 108, 111 and 139°]", "O1": "3 Zn (1 at 1.98 and 2 at 2.11 Å) and 3 Ba (2 at 2.85 and 1 at 3.08 Å)", "O2": "1 Zn at 1.87 Å and 4 Ba at 2.67 Å"}, "shortest_distances_of_other_pairs_Å": {"Zn–Zn": 2.79, "Ba–Zn": 3.45, "Ba–Ba": 3.49}, "lowest_mixture_of_other_formulas": [{"formula": "Ba2ZnO3", "space_group": "C2/c", "share_of_atoms": 0.75, "formation_energy_eV_per_atom": -2.456, "structure_is_from": "the Materials Project"}, {"formula": "ZnO", "space_group": "P6_3mc", "share_of_atoms": 0.25, "formation_energy_eV_per_atom": -1.636, "structure_is_from": "the Materials Project"}], "energy_above_that_mixture_meV_per_atom": 31}, "measured": ["Measured on BaZnO2 (P3121): volume 17.00 Å³/atom (diffraction).", "Measured on BaZnO2 (P3121): volume 16.84 Å³/atom (diffraction)."], "notes_on_the_results": {"notes": ["Through its 7 O, Ba shares faces with 2 Ba, edges with 4 Ba and 3 Zn, and corners with 4 Ba and 7 Zn. Through its 4 O, Zn shares edges with 3 Ba and 2 Zn, and corners with 7 Ba and 2 Zn (Zn–O–Zn 111°).", "The crystal lies 42 meV per atom above another structure of this formula, a measured one (COD 1540010) in space group P3_121. That structure has a formation energy of −2.263 eV per atom and 16.8 Å³ per atom, and is listed with 12 atoms in its primitive cell. On its own mesh of k-points, that structure's gap is 2.9 eV in r²SCAN.", "No moments survive from a start with parallel spins.", "The band gap is indirect, from a point near k = (0.35, 0.18, 0) to Γ. The least direct gap lies at Γ. Here k is in the reciprocal axes of the conventional cell."]}, "run_times": {"relaxation_and_ground_state": ["The learned potential PET-MAD, first guess at the structure, which DFT may not use (16 atoms): 12 s on 4 vCPUs (AMD EPYC).", "r²SCAN single point, 2 runs (16 atoms): 16 s (32 k-points, spin-polarised) and 23 s (162 k-points) on 4 vCPUs (AMD EPYC).", "r²SCAN relaxation (16 atoms, 32 k-points, 6 steps): 18 s on 4 vCPUs (AMD EPYC).", "r²SCAN single point with band energies (16 atoms, 32 k-points, bands at 71 k-points): 12 s on 16 vCPUs (AMD EPYC).", "r²SCAN single point with band energies (16 atoms, 32 k-points, bands at 14 k-points): 17 s on 4 vCPUs (AMD EPYC).", "Together these used 8.9 vCPU-minutes."]}}